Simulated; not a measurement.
{"series": "Ions by the loss of O from RuO2X2, in the gas", "what_changes": "the ligand X", "about": "These values are gathered from the members' own records, and the series may have further members that aren't given here. A pair of members is compared in the methods that have both. The methods disagree on it if two put it in opposite orders, each by more than any stated margin, and it's otherwise too close to tell if one is within that margin. Signs are counted likewise. A percentage is null where the mean size is within the margin. Agreement between methods doesn't show that they're right.", "quantities": [{"quantity": "the threshold at 0 K of dissociative attachment, with the electron on what is lost, in eV", "methods_and_checks": ["A threshold is the least energy that an electron has to bring for the parts at rest, with no barrier or resonance calculated, and a negative one means that the step gives out energy. Single points in PySCF, in a triple-zeta basis with diffuse functions (quadruple zeta for CCSD(T)), on ωB97X-D3(BJ) structures, with a shared spin–orbit shift and, unless the value is vertical, zero-point energy. A member may never have been made. Each ion has the lowest form that any start reached. Other isomers weren't searched for, and may lie lower. Thresholds of attachment aren't checked against measurements."], "members": [{"member": "e⁻ + RuO2H2 → Ru(O)H2 + O⁻ (X = H)", "note": "ωB97M-V is 0.66 eV from CCSD(T) for this value, so the main value is unsure. CCSD(T) is unsure, since its triples move it by 0.79 eV for this value.", "ωB97M-V": 3.61, "PBE0-D3(BJ)": 3.76, "r²SCAN-D4": 4.13, "B2GP-PLYP-D3(BJ)": 4.45, "CCSD(T)": 4.28}, {"member": "e⁻ + RuO2F2 → RuOF2 + O⁻ (X = F)", "note": "ωB97M-V is 0.55 eV from CCSD(T) for this value, so the main value is unsure. CCSD(T) is unsure, since its triples move it by 0.66 eV for this value.", "ωB97M-V": 1.75, "PBE0-D3(BJ)": 2.12, "r²SCAN-D4": 2.69, "B2GP-PLYP-D3(BJ)": 2.59, "CCSD(T)": 2.29}, {"member": "e⁻ + RuO2Cl2 → RuOCl2 + O⁻ (X = Cl)", "note": "The methods disagree on the spin of RuOCl2: the triplet is lower in r²SCAN-D4, by up to 0.03 eV. The relaxed RuOCl2 is taken as the singlet in every method. ωB97M-V is 0.62 eV from CCSD(T) for this value, so the main value is unsure. Its own record has more doubts.", "ωB97M-V": 1.91, "PBE0-D3(BJ)": 2.24, "r²SCAN-D4": 2.75, "B2GP-PLYP-D3(BJ)": 2.77, "CCSD(T)": 2.53}, {"member": "e⁻ + RuO2Br2 → RuOBr2 + O⁻ (X = Br)", "note": "The methods disagree on the spin of RuOBr2: the triplet is lower in r²SCAN-D4, by up to 0.03 eV. The relaxed RuOBr2 is taken as the singlet in every method. ωB97M-V is 0.62 eV from CCSD(T) for this value, so the main value is unsure. Its own record has more doubts.", "ωB97M-V": 2.05, "PBE0-D3(BJ)": 2.36, "r²SCAN-D4": 2.86, "B2GP-PLYP-D3(BJ)": 2.93, "CCSD(T)": 2.67}, {"member": "e⁻ + RuO2I2 → RuOI2 + O⁻ (X = I)", "note": "The methods disagree on the spin of RuOI2: the triplet is lower in r²SCAN-D4, by up to 0.02 eV. The relaxed RuOI2 is taken as the singlet in every method. ωB97M-V is 0.53 eV from CCSD(T) for this value, so the main value is unsure. Its own record has more doubts.", "ωB97M-V": 2.34, "PBE0-D3(BJ)": 2.6, "r²SCAN-D4": 3.05, "B2GP-PLYP-D3(BJ)": 3.19, "CCSD(T)": 2.87}, {"member": "e⁻ + RuO2(OH)2 → RuO(OH)2 + O⁻ (X = OH, hydroxo)", "note": "The methods disagree on the spin of RuO(OH)2: the singlet is lower in ωB97M-V, by up to 0.05 eV. The relaxed RuO(OH)2 is taken as the triplet in every method. ωB97M-V is 0.67 eV from CCSD(T) for this value, so the main value is unsure. Its own record has more doubts.", "ωB97M-V": 2.33, "PBE0-D3(BJ)": 2.58, "r²SCAN-D4": 3.11, "B2GP-PLYP-D3(BJ)": 3.26, "CCSD(T)": 3.0}], "agreement": {"margin": 0.05, "all methods": {"on_each_member's_sign": {"agree": 6, "disagree": 0}, "on_each_pair's_order": {"agree": 14, "disagree": 0, "too_close_to_tell": 1}}, "PBE0-D3(BJ) against ωB97M-V": {"on_each_member's_sign": {"agree": 6, "disagree": 0}, "on_each_pair's_order": {"agree": 14, "disagree": 0, "too_close_to_tell": 1}, "mean_difference": 0.278, "mean_absolute_difference_as_percent_of_the_mean_size": 11.9, "mean_absolute_difference_in_changes_between_members_as_percent_of_their_mean_size": 12.8}, "r²SCAN-D4 against ωB97M-V": {"on_each_member's_sign": {"agree": 6, "disagree": 0}, "on_each_pair's_order": {"agree": 14, "disagree": 0, "too_close_to_tell": 1}, "mean_difference": 0.767, "mean_absolute_difference_as_percent_of_the_mean_size": 32.9, "mean_absolute_difference_in_changes_between_members_as_percent_of_their_mean_size": 23.2}, "B2GP-PLYP-D3(BJ) against ωB97M-V": {"on_each_member's_sign": {"agree": 6, "disagree": 0}, "on_each_pair's_order": {"agree": 14, "disagree": 0, "too_close_to_tell": 1}, "mean_difference": 0.867, "mean_absolute_difference_as_percent_of_the_mean_size": 37.2, "mean_absolute_difference_in_changes_between_members_as_percent_of_their_mean_size": 5.3}, "CCSD(T) against ωB97M-V": {"on_each_member's_sign": {"agree": 6, "disagree": 0}, "on_each_pair's_order": {"agree": 14, "disagree": 0, "too_close_to_tell": 1}, "mean_difference": 0.608, "mean_absolute_difference_as_percent_of_the_mean_size": 26.1, "mean_absolute_difference_in_changes_between_members_as_percent_of_their_mean_size": 10.0}}}, {"quantity": "the threshold at 0 K of dissociative ionisation, in eV", "methods_and_checks": ["A threshold is the least energy that an electron has to bring for the parts at rest, with no barrier or resonance calculated, and a negative one means that the step gives out energy. Single points in PySCF, in a triple-zeta basis with diffuse functions (quadruple zeta for CCSD(T)), on ωB97X-D3(BJ) structures, with a shared spin–orbit shift and, unless the value is vertical, zero-point energy. A member may never have been made. Each ion has the lowest form that any start reached. Other isomers weren't searched for, and may lie lower. The check that follows covers only the members that are marked as within it. On 16 measured thresholds of dissociative ionisation (of halomethanes, three hydrides and three carbonyls), ωB97M-V is off by a mean of 0.25 eV (2.1%), which passes the limit of 3% that was set beforehand, as do its trends."], "members": [{"member": "e⁻ + RuO2H2 → Ru(O)H2⁺ (rearranged) + O + 2 e⁻ (X = H)", "note": "Ru(O)H2⁺ has 1 stretched or broken Ru–H bond (2.52 Å) and 1 new O–H contact at a bonding distance (0.97 Å). So this value isn't comparable with an intact ion's. ωB97M-V is 0.85 eV from CCSD(T) for this value, so the main value is unsure. CCSD(T) is unsure, since its triples move it by 1.41 eV for this value.", "ωB97M-V": 12.93, "PBE0-D3(BJ)": 13.07, "r²SCAN-D4": 13.92, "B2GP-PLYP-D3(BJ)": 14.11, "CCSD(T)": 13.79}, {"member": "e⁻ + RuO2F2 → RuOF2⁺ + O + 2 e⁻ (X = F)", "note": "The methods disagree on the spin of RuOF2⁺: the doublet is lower in ωB97M-V, by up to 0.04 eV. The relaxed RuOF2⁺ is taken as the quartet in every method. ωB97M-V is 0.40 eV from CCSD(T) for this value, so the main value is unsure. Its own record has more doubts.", "ωB97M-V": 14.08, "PBE0-D3(BJ)": 13.98, "r²SCAN-D4": 14.36, "B2GP-PLYP-D3(BJ)": 14.81, "CCSD(T)": 14.48}, {"member": "e⁻ + RuO2Cl2 → RuOCl2⁺ + O + 2 e⁻ (X = Cl)", "note": "In the reference determinant of B2GP-PLYP-D3(BJ), RuOCl2⁺ is a mixture of spins (⟨S²⟩ is 0.97, against 0.75 for a pure doublet), which makes B2GP-PLYP-D3(BJ) less sure.", "ωB97M-V": 13.37, "PBE0-D3(BJ)": 13.36, "r²SCAN-D4": 13.7, "B2GP-PLYP-D3(BJ)": 14.12, "CCSD(T)": 13.69}, {"member": "e⁻ + RuO2Br2 → RuOBr2⁺ + O + 2 e⁻ (X = Br)", "note": "In the reference determinant of B2GP-PLYP-D3(BJ), RuOBr2⁺ is a mixture of spins (⟨S²⟩ is 0.93, against 0.75 for a pure doublet), which makes B2GP-PLYP-D3(BJ) less sure.", "ωB97M-V": 13.14, "PBE0-D3(BJ)": 13.07, "r²SCAN-D4": 13.41, "B2GP-PLYP-D3(BJ)": 13.7, "CCSD(T)": 13.42}, {"member": "e⁻ + RuO2I2 → RuOI2⁺ + O + 2 e⁻ (X = I)", "ωB97M-V": 12.87, "PBE0-D3(BJ)": 12.75, "r²SCAN-D4": 13.07, "B2GP-PLYP-D3(BJ)": 13.13, "CCSD(T)": 13.05}, {"member": "e⁻ + RuO2(OH)2 → RuO(OH)2⁺ + O + 2 e⁻ (X = OH, hydroxo)", "note": "ωB97M-V is 0.40 eV from CCSD(T) for this value, so the main value is unsure. CCSD(T) is unsure, since its triples move it by 0.65 eV for this value. Its own record has more doubts.", "ωB97M-V": 13.11, "PBE0-D3(BJ)": 13.19, "r²SCAN-D4": 13.61, "B2GP-PLYP-D3(BJ)": 13.99, "CCSD(T)": 13.5}], "agreement": {"margin": 0.05, "all methods": {"on_each_member's_sign": {"agree": 6, "disagree": 0}, "on_each_pair's_order": {"agree": 11, "disagree": 3, "too_close_to_tell": 1}}, "PBE0-D3(BJ) against ωB97M-V": {"on_each_member's_sign": {"agree": 6, "disagree": 0}, "on_each_pair's_order": {"agree": 13, "disagree": 0, "too_close_to_tell": 2}, "mean_difference": -0.0133, "mean_absolute_difference_as_percent_of_the_mean_size": 0.7, "mean_absolute_difference_in_changes_between_members_as_percent_of_their_mean_size": 25.7}, "r²SCAN-D4 against ωB97M-V": {"on_each_member's_sign": {"agree": 6, "disagree": 0}, "on_each_pair's_order": {"agree": 11, "disagree": 3, "too_close_to_tell": 1}, "mean_difference": 0.428, "mean_absolute_difference_as_percent_of_the_mean_size": 3.2, "mean_absolute_difference_in_changes_between_members_as_percent_of_their_mean_size": 63.4}, "B2GP-PLYP-D3(BJ) against ωB97M-V": {"on_each_member's_sign": {"agree": 6, "disagree": 0}, "on_each_pair's_order": {"agree": 11, "disagree": 2, "too_close_to_tell": 2}, "mean_difference": 0.727, "mean_absolute_difference_as_percent_of_the_mean_size": 5.5, "mean_absolute_difference_in_changes_between_members_as_percent_of_their_mean_size": 75.4}, "CCSD(T) against ωB97M-V": {"on_each_member's_sign": {"agree": 6, "disagree": 0}, "on_each_pair's_order": {"agree": 11, "disagree": 3, "too_close_to_tell": 1}, "mean_difference": 0.405, "mean_absolute_difference_as_percent_of_the_mean_size": 3.1, "mean_absolute_difference_in_changes_between_members_as_percent_of_their_mean_size": 51.8}}}, {"quantity": "the threshold at 0 K of dissociative attachment, with the electron on what remains, in eV", "methods_and_checks": ["A threshold is the least energy that an electron has to bring for the parts at rest, with no barrier or resonance calculated, and a negative one means that the step gives out energy. Single points in PySCF, in a triple-zeta basis with diffuse functions (quadruple zeta for CCSD(T)), on ωB97X-D3(BJ) structures, with a shared spin–orbit shift and, unless the value is vertical, zero-point energy. A member may never have been made. Each ion has the lowest form that any start reached. Other isomers weren't searched for, and may lie lower. Thresholds of attachment aren't checked against measurements."], "members": [{"member": "e⁻ + RuO2H2 → Ru(O)H2⁻ + O (X = H)", "note": "ωB97M-V is 0.63 eV from CCSD(T) for this value, so the main value is unsure. CCSD(T) is unsure, since its triples move it by 0.86 eV for this value.", "ωB97M-V": 3.32, "PBE0-D3(BJ)": 3.55, "r²SCAN-D4": 4.11, "B2GP-PLYP-D3(BJ)": 4.25, "CCSD(T)": 3.95}, {"member": "e⁻ + RuO2F2 → RuOF2⁻ + O (X = F)", "note": "ωB97M-V is 0.59 eV from CCSD(T) for this value, so the main value is unsure. CCSD(T) is unsure, since its triples move it by 1.05 eV for this value. Its own record has more doubts.", "ωB97M-V": 0.57, "PBE0-D3(BJ)": 0.92, "r²SCAN-D4": 1.73, "B2GP-PLYP-D3(BJ)": 1.6, "CCSD(T)": 1.16}, {"member": "e⁻ + RuO2Cl2 → RuOCl2⁻ + O (X = Cl)", "note": "ωB97M-V is 0.67 eV from CCSD(T) for this value, so the main value is unsure. CCSD(T) is unsure, since its triples move it by 1.07 eV for this value.", "ωB97M-V": 0.27, "PBE0-D3(BJ)": 0.65, "r²SCAN-D4": 1.45, "B2GP-PLYP-D3(BJ)": 1.38, "CCSD(T)": 0.94}, {"member": "e⁻ + RuO2Br2 → RuOBr2⁻ + O (X = Br)", "note": "ωB97M-V is 0.69 eV from CCSD(T) for this value, so the main value is unsure. CCSD(T) is unsure, since its triples move it by 1.09 eV for this value.", "ωB97M-V": 0.34, "PBE0-D3(BJ)": 0.73, "r²SCAN-D4": 1.53, "B2GP-PLYP-D3(BJ)": 1.51, "CCSD(T)": 1.03}, {"member": "e⁻ + RuO2I2 → RuOI2⁻ + O (X = I)", "note": "ωB97M-V is 0.73 eV from CCSD(T) for this value, so the main value is unsure. CCSD(T) is unsure, since its triples move it by 1.09 eV for this value.", "ωB97M-V": 0.5, "PBE0-D3(BJ)": 0.89, "r²SCAN-D4": 1.65, "B2GP-PLYP-D3(BJ)": 1.74, "CCSD(T)": 1.23}, {"member": "e⁻ + RuO2(OH)2 → RuO(OH)2⁻ + O (X = OH, hydroxo)", "note": "ωB97M-V is 0.54 eV from CCSD(T) for this value, so the main value is unsure. CCSD(T) is unsure, since its triples move it by 0.97 eV for this value.", "ωB97M-V": 1.65, "PBE0-D3(BJ)": 1.98, "r²SCAN-D4": 2.71, "B2GP-PLYP-D3(BJ)": 2.58, "CCSD(T)": 2.19}], "agreement": {"margin": 0.05, "all methods": {"on_each_member's_sign": {"agree": 6, "disagree": 0}, "on_each_pair's_order": {"agree": 14, "disagree": 1}}, "PBE0-D3(BJ) against ωB97M-V": {"on_each_member's_sign": {"agree": 6, "disagree": 0}, "on_each_pair's_order": {"agree": 14, "disagree": 0, "too_close_to_tell": 1}, "mean_difference": 0.345, "mean_absolute_difference_as_percent_of_the_mean_size": 31.1, "mean_absolute_difference_in_changes_between_members_as_percent_of_their_mean_size": 5.2}, "r²SCAN-D4 against ωB97M-V": {"on_each_member's_sign": {"agree": 6, "disagree": 0}, "on_each_pair's_order": {"agree": 15, "disagree": 0}, "mean_difference": 1.09, "mean_absolute_difference_as_percent_of_the_mean_size": 98.2, "mean_absolute_difference_in_changes_between_members_as_percent_of_their_mean_size": 12.3}, "B2GP-PLYP-D3(BJ) against ωB97M-V": {"on_each_member's_sign": {"agree": 6, "disagree": 0}, "on_each_pair's_order": {"agree": 14, "disagree": 1}, "mean_difference": 1.07, "mean_absolute_difference_as_percent_of_the_mean_size": 96.4, "mean_absolute_difference_in_changes_between_members_as_percent_of_their_mean_size": 12.2}, "CCSD(T) against ωB97M-V": {"on_each_member's_sign": {"agree": 6, "disagree": 0}, "on_each_pair's_order": {"agree": 14, "disagree": 1}, "mean_difference": 0.642, "mean_absolute_difference_as_percent_of_the_mean_size": 57.9, "mean_absolute_difference_in_changes_between_members_as_percent_of_their_mean_size": 6.7}}}]}